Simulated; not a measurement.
{"formula": "Ca2InNbO6", "space_group": "P2_1/c", "property": "relaxed structure and ground state", "method": {"name": "revPBE+D3", "program": "dft", "in_general": "The crystal is relaxed with density functional theory in a plane-wave PAW code, using revPBE+D3, with spin. That is revPBE, a GGA functional, with the D3(BJ) correction for dispersion forces. DFT starts from a learned potential's guess (PET-MAD or PET-OMat) where that lies near the starting structure, and from the starting structure too where the guess goes far. A few collinear magnetic orders are tried wherever a moment survives, and the relaxation keeps the starting symmetry unless such an order lowers it. All this is at 0 K, for perfectly ordered crystals, without zero-point energy, spin–orbit coupling or a Hubbard U."}, "values": {"volume_Å3_per_atom": 12.56, "density_g_per_cm3": 5.08, "formation_energy_eV_per_atom": -2.622, "band_gap_eV": 3.51, "least_direct_gap_eV": 3.68, "magnetic_order": "none"}, "structure": {"cell": {"a": 5.518, "b": 5.737, "c": 9.678, "beta": 124.93}, "sites": [["Ca", "4e", 0.2615, -0.0557, 0.7473], ["In", "2a", 0, 0, 0], ["Nb", "2d", 0.5, 0, 0.5], ["O", "4e", 0.1527, -0.0418, 0.2613], ["O", "4e", 0.2585, 0.1876, 0.5523], ["O", "4e", 0.3783, 0.711, 0.561]], "relaxed_in": "revPBE+D3", "starting_structure": "a measured one from the Crystallography Open Database", "before_relaxation": {"space_group": "P2_1/c", "cell": {"a": 5.528, "b": 5.711, "c": 9.666, "beta": 124.89}, "sites": [["Ca", "4e", 0.25, 0, 0.75], ["In", "2a", 0, 0, 0], ["Nb", "2d", 0.5, 0, 0.5], ["O", "4e", 0.1573, 0, 0.2613], ["O", "4e", 0.2613, 0.1867, 0.552], ["O", "4e", 0.3653, 0.7093, 0.552]]}}, "measured": ["The calculation began from the structure of COD 1533610 (Journal of Solid State Chemistry 177 979 2004)."], "notes_on_the_results": {"notes": ["Relaxed Ca₂InNbO₆: space group P2_1/c, 20 atoms in the primitive cell, 12.56 Å³ per atom, 5.08 g/cm³", "Neighbours: Ca has 8 O at 2.31 to 2.86 Å [1 more O at 3.33 Å]. In has 6 O (2 at 2.16, 2 at 2.17 and 2 at 2.18 Å) [InO₆ octahedron, angles 87 to 93°]. Nb has 6 O (2 at 1.99 and 4 at 2.00 Å) [NbO₆ octahedron]. O1 has 1 Nb at 2.00 Å, 1 In at 2.17 Å and 2 Ca at 2.31 and 2.41 Å. O2 has 1 Nb at 1.99 Å, 1 In at 2.16 Å and 3 Ca (1 at 2.34, 1 at 2.66 and 1 at 2.77 Å). O3 has 1 Nb at 2.00 Å, 1 In at 2.18 Å and 3 Ca (1 at 2.35, 1 at 2.61 and 1 at 2.86 Å). The shortest Ca–In distance is 3.22 Å, Ca–Nb 3.24 Å, Ca–Ca 3.87 Å and In–Nb 3.97 Å.", "DFT ends in this structure both from the starting structure and from a learned potential's guess.", "Formation energy: −2.622 eV per atom, from fcc Ca (space group Fm-3m), fcc In (space group Fm-3m, not its usual form), bcc Nb (space group Im-3m) and O₂ molecules.", "Magnetism: no moments survive from a start with parallel spins.", "Band gap (revPBE+D3): 3.51 eV, indirect, from a point near k = (0.24, 0.32, −0.13) to Γ. The least direct gap is 3.68 eV, at Γ. Here k is in the reciprocal axes of the conventional cell."]}, "run_times": {"this_calculation": ["The learned potential PET-MAD, first guess at the structure, which DFT may not use (20 atoms): 15 s on 4 vCPUs (AMD EPYC).", "revPBE+D3 single point, 3 runs (20 atoms): from 17 s (150 k-points) to 43 s (36 k-points, spin-polarised) on 4 vCPUs (Intel Xeon), summing to 97 s.", "revPBE+D3 relaxation, 2 runs (20 atoms): 76 s (36 k-points, 6 steps) and 82 s (24 k-points, 7 steps) on 4 vCPUs (Intel Xeon).", "revPBE+D3 single point with band energies (20 atoms, 36 k-points, bands at 92 k-points): 5 s on 16 vCPUs (AMD EPYC).", "revPBE+D3 single point with band energies, 2 runs (20 atoms, 36 k-points): 19 s (bands at 27 k-points) and 19 s (bands at 17 k-points) on 4 vCPUs (Intel Xeon).", "s-dftd3, D3 dispersion energies at several volumes (20 atoms): 1 s on 4 vCPUs (AMD EPYC).", "Together these used 22 vCPU-minutes."]}}